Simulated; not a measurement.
{"formula": "CsLiUS3", "space_group": "Cmcm", "property": "Bader charges", "method": {"name": "r²SCAN+rVV10, with Bader's analysis of the density", "program": "our DFT code", "known_error": "In our tests on over 100 crystals, our DFT code's and VASP's mean charges of an element differed by 0.01 e in the median, and by about 0.3 e at most, in perchlorates, where our DFT code's match a calculation with all the electrons."}, "notes": ["Sites are numbered by element in the order of the structure's list, and are given only where an element's atoms differ by 0.05 e or more.", "A Bader charge is not an oxidation state: in a salt it's usually smaller, and in an alloy it also counts how the atoms share the space.", "Our own script averages the atoms' charges, and gives any maximum of the density on a bond between two like atoms of a non-metal or metalloid to those atoms.", "The values leave out spin–orbit coupling.", "The remaining notes are on the crystal's structure and ground state.", "A partly filled 5f shell has several states in r²SCAN, and a calculation can end in one that is up to 0.1 eV per atom above the lowest, with another gap and another ranking of the magnetic orders.", "The ground state's moments on uranium are the spins alone, without the orbital moments that spin–orbit coupling brings. The real moments on uranium, and their order, may be quite different, or they may vanish.", "r²SCAN puts the filled 5f levels of uranium too high and the empty ones too low, so the real gap may be much wider than r²SCAN's.", "With spin–orbit coupling a gap in r²SCAN+rVV10 is usually too narrow, so it needn't be nearer the real one than the gap without.", "r²SCAN+rVV10 can choose the wrong magnetic order, or give one to a crystal that really has none."], "caution": "The crystal's structure or ground state is in some doubt; see the notes after the results.", "structure": {"cell": {"a": 4.125, "b": 14.789, "c": 10.587}, "sites": [["Cs", "4c", 0, 0.2615, 0.25], ["Li", "4c", 0, 0.5398, 0.25], ["U", "4a", 0, 0, 0], ["S", "4c", 0, 0.955, 0.25], ["S", "8f", 0, 0.385, 0.5491]], "relaxed_in": "r²SCAN+rVV10", "starting_structure": "a calculated one from the Open Quantum Materials Database"}, "values": {"mean_charges_e": {"Cs": 0.82, "Li": 0.87, "U": 2.12, "S": -1.27}, "charges_of_unlike_sites_e": {"S1": -1.32, "S2": -1.24}, "mean_basin_volumes_Å3": {"Cs": 37.1, "Li": 3.4, "U": 19.9, "S": 33.7}}, "ground_state": {"method": "r²SCAN+rVV10", "program": "our DFT code", "energy_above_hull_meV_per_atom": 0, "magnetic_order": "antiferromagnetic"}, "notes_on_the_results": {"notes": ["The remaining notes are on the crystal's structure and ground state.", "In its magnetic order, a distortion shifts atoms by up to 0.01 Å, which is averaged out in the structure that is given."]}, "run_times": {"this_property": ["Our DFT code, r²SCAN+rVV10 single point with Bader charges (24 atoms, 144 k-points, spin-polarised): 8.2 min on 16 vCPUs (AMD EPYC)."]}}